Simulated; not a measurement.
{"property": "core-level binding energies and their shifts (XPS)", "surface": "bare TiN(100)", "species": "What this step leaves on the surface.", "step": "Dissociative adsorption, on bare TiN(100): Sn(NMe₂)₄ dissociates at its bond to NMe₂", "equation": "Sn(NMe₂)₄ → Sn(NMe₂)₃* + NMe₂*", "notation": "A star marks what is bound to the surface. NMe₂ is dimethylamido.", "molecules": ["Sn(NMe₂)₄, tetrakis(dimethylamido)tin (TDMASn)"], "structure_from": "r²SCAN+rVV10 in our DFT code relaxed it, after a search with a learned potential. In that functional the step's energy is -4.84 eV, where a negative one is downhill. That doesn't show that the step occurs, and the product may have lower forms.", "series": ["Core levels after a step on several surfaces: Sn(NMe₂)₄ dissociates at its bond to NMe₂, changing the surface", "Core levels after a step on bare TiN(100): M(NMe₂)₄ dissociates at its bond to NMe₂, changing the central atom M"], "slab": "The slab was cut from the bulk crystal, with 4 atomic layers. The lowest 2 are held at the bulk's places. Here its cell has 52 Ti, 56 N, Sn, 8 C and 24 H in all, on 1.16 nm², which makes 0.86 of the added species per nm².", "definition": "A binding energy is the energy that takes one electron out of that atom's core shell, with the other electrons relaxed and the nuclei held, as in the main line of an X-ray photoelectron spectrum (XPS). It counts from the Fermi level. For a shift from a gas, the clean face's work function is added. A shift is this line less the other, so that a positive one is a higher binding energy. Its initial-state part is the change in the depth of the shell's Kohn–Sham level without a hole, and its final-state part is the rest, which is negative where the hole is better screened. Satellites, multiplets and vibrations are left out.", "method": "Plane-wave PAW DFT in VASP 6.6.1, in r²SCAN, RPBE and PBEsol, all on that one structure, with a cutoff of 450 eV, real-space projectors, Gaussian smearing of 0.15 eV, a Γ-centred 3×3 mesh, and the Coulomb kernel cut off across the vacuum. The PAW files are Ti_sv, N_GW, Sn_d, C and H. Each energy is the difference of two self-consistent total energies, with and without the hole (ΔSCF). The hole is spherical and has no spin, and the rest of the core is frozen. The runs have no spin. The electron goes to the Fermi level. Our own classical correction, for a charge and its mirror image with the calculated dipole, takes out the repulsion of the hole's periodic images. Charges are Bader's, from critic2, and count the hole's own. They're only a rough guide to a shift, since a hole makes its atom's basin swell, and the border between two atoms of one element moves easily. So a species' gain of Bader electrons overstates what the hole draws from the slab, most of all where its atom is bonded to the surface. A bond here is a distance within about 0.4 Å of the sum of two covalent radii.", "scale": "The calculation gives only differences, so each functional is made to match one measured line of each element, which no shift depends on: Sn 3d5/2 at 484.9 eV from the Fermi level in white tin (as given by the X-Ray Data Booklet); N 1s at 405.52 eV in NH3 gas (as given by Jana and Herbert, 2023); C 1s at 290.84 eV in CH4 gas (as given by Wang and Chong, 2025); Ti 2p3/2 at 453.8 eV from the Fermi level in titanium (as given by the X-Ray Data Booklet).", "known_errors": "Our lab check was on faces of metals, clean and with atoms or small molecules. r²SCAN missed 19 measured shifts of the substrate's own top atoms by 0.07 eV on average, or 20% of their mean size (RPBE by 0.06 eV and PBEsol by 0.06 eV), and by 0.1 at most, and had the right sign in 15 of the 15 of 0.2 eV or more. It missed 34 binding energies by 0.20 eV on average, or 0.05% (RPBE by 0.26 eV and PBEsol by 0.27 eV), and by 0.7 at most. In a change of those from one species or surface to another it missed by 0.29 eV, or 23% of the changes' mean size. That met our own marks. It had no case like this one, with such a species on this sort of substrate, so these values' errors may be larger. The scale of Sn and Ti is set in a metallic crystal, and carries over to other materials less well. On such scales r²SCAN's binding energies of gases were off from measurements by -0.1 to +0.1 eV for Sn, -1.2 to -0.3 eV for Ti, -1.1 to -0.3 eV for Cr, +0.3 to +0.4 eV for Fe and +0.2 to +0.9 eV for Co (at most 0.3%), and no other element was tested. A distance between such a line and another element's has that error too, and shifts between like compounds should be surer. On the molecules by which we chose the PAW files, r²SCAN's shifts differed on average from those of all-electron PySCF, whose whole core relaxes, by 0.03 eV for Sn (1%; 5 molecules; 0.17 eV in the final-state part alone), 0.04 eV for N (1%; 8 molecules; 0.02 eV in the final-state part alone), 0.05 eV for C (1%; 10 molecules; 0.03 eV in the final-state part alone) and 0.09 eV for Ti (3%; 3 molecules; 0.10 eV in the final-state part alone). In tests on Al, Cu or Ru, a line moved by 0.02 eV on average and 0.07 at most with the holes twice as far apart, at the same coverage (6 holes, in PBEsol); by 0.01 eV on average and 0.02 at most with a finer k-mesh (6 holes, in PBEsol); by 0.04 eV on average and 0.14 at most with a cutoff of 600 eV and exact projectors (6 holes, in r²SCAN). At the top of a tall species the holes' distance moved one by 0.11 eV. No thicker slab of a metal was tested. No shift of a surface species from a free molecule was checked against measurements, and such a one also has the error of the face's vacuum level. The lines are for this coverage, and include the field of the species in the other cells. In three PBEsol tests outside metals, a quarter of the coverage moved a line by 0.14 to 0.37 eV, or 14 to 27% of the species' change to the vacuum level. A line also depends on its structure: bonds 0.02 Å shorter moved one molecule's Hf 4f by 0.22 eV.", "substrate": {"about": "Its own lines are of a hole in a supercell of 128 atoms of the bulk crystal, at the slab's calculated lattice. The scales' crystals have lattices of their own, so even a pure metal's line can differ a little from the one that sets its scale.", "binding_energy_eV": {"Ti 2p3/2": {"r²SCAN": 454.73, "RPBE": 454.75, "PBEsol": 454.76}, "N 1s": {"r²SCAN": 397.22, "RPBE": 397.22, "PBEsol": 397.43}}, "clean_face's_work_function_eV": {"r²SCAN": 2.71, "RPBE": 2.63, "PBEsol": 2.91}, "work_function_with_the_species_in_r²SCAN_eV": 2.77}, "lines": [{"line": "Sn 3d5/2", "atom": "Sn1", "which_is": "Sn in C6H18N3Sn, bonded to 3 N", "atoms_like_it_with_itself": 1, "bond_lengths_ang": {"N": [2.21, 2.27, 2.29]}, "height_over_the_clean_face's_outermost_heavy_atom_ang": 3.3, "binding_energy_eV": {"r²SCAN": 486.84, "RPBE": 486.66, "PBEsol": 486.55}, "shifts": [{"from": "free Sn(NMe2)4's Sn bonded to 4 N", "eV": {"r²SCAN": -1.93, "RPBE": -2.04, "PBEsol": -1.88}, "initial-state_part_in_r²SCAN_eV": -0.09, "final-state_part_in_r²SCAN_eV": -1.84}], "in_r²SCAN": {"bader_charge_without_and_with_the_hole_e": [1.13, 1.21], "species'_gain_of_bader_electrons_with_the_hole": 0.74, "correction_for_the_hole's_images_already_included_eV": -0.01}}, {"line": "N 1s", "atom": "N2", "which_is": "N in C2H6N, bonded to 2 C, and to Ti of the surface", "atoms_like_it_with_itself": 1, "bond_lengths_ang": {"C": [1.44, 1.44], "surface Ti": [2.01]}, "height_over_the_clean_face's_outermost_heavy_atom_ang": 2.1, "doubt": "With a hole in every cell the work function is under 2 eV, so the species probably draws too many electrons. In one such test, putting the holes twice as far apart cut those by 30%, and the line by 0.11 eV.", "binding_energy_eV": {"r²SCAN": 397.95, "RPBE": 397.9, "PBEsol": 398.03}, "shifts": [{"from": "the substrate's own line", "eV": {"r²SCAN": 0.73, "RPBE": 0.69, "PBEsol": 0.59}, "initial-state_part_in_r²SCAN_eV": -0.32, "final-state_part_in_r²SCAN_eV": 1.05}, {"from": "free Sn(NMe2)4's N bonded to 2 C and Sn", "eV": {"r²SCAN": -2.72, "RPBE": -2.79, "PBEsol": -2.61}, "initial-state_part_in_r²SCAN_eV": -0.72, "final-state_part_in_r²SCAN_eV": -2.0}], "in_r²SCAN": {"bader_charge_without_and_with_the_hole_e": [-1.24, -1.19], "species'_gain_of_bader_electrons_with_the_hole": 0.52, "correction_for_the_hole's_images_already_included_eV": -0.03}}, {"line": "C 1s", "atom": "C3", "which_is": "C in C6H18N3Sn, bonded to 3 H and N", "atoms_like_it_with_itself": 6, "bond_lengths_ang": {"H": [1.09, 1.1, 1.11], "N": [1.47]}, "height_over_the_clean_face's_outermost_heavy_atom_ang": 2.7, "doubt": "With a hole in every cell the work function is under 2 eV, so the species probably draws too many electrons. In one such test, putting the holes twice as far apart cut those by 30%, and the line by 0.11 eV.", "binding_energy_eV": {"r²SCAN": 286.36, "RPBE": 286.24, "PBEsol": 286.15}, "shifts": [{"from": "free Sn(NMe2)4's C bonded to 3 H and N", "eV": {"r²SCAN": -1.9, "RPBE": -2.02, "PBEsol": -1.89}, "initial-state_part_in_r²SCAN_eV": 0.15, "final-state_part_in_r²SCAN_eV": -2.05}], "in_r²SCAN": {"bader_charge_without_and_with_the_hole_e": [0.32, -0.83], "species'_gain_of_bader_electrons_with_the_hole": 0.53, "range_of_the_like_atoms'_initial-state_shifts_from_this_one_eV": [-0.33, 0.32], "correction_for_the_hole's_images_already_included_eV": -0.03}}, {"line": "N 1s", "atom": "N4", "which_is": "N in C6H18N3Sn, bonded to 2 C and Sn, and to Ti of the surface", "atoms_like_it_with_itself": 3, "bond_lengths_ang": {"C": [1.47, 1.47], "Sn": [2.29], "surface Ti": [2.27]}, "height_over_the_clean_face's_outermost_heavy_atom_ang": 2.3, "doubt": "With a hole in every cell the work function is under 2 eV, so the species probably draws too many electrons. In one such test, putting the holes twice as far apart cut those by 30%, and the line by 0.11 eV.", "binding_energy_eV": {"r²SCAN": 399.18, "RPBE": 399.1, "PBEsol": 399.19}, "shifts": [{"from": "the substrate's own line", "eV": {"r²SCAN": 1.97, "RPBE": 1.88, "PBEsol": 1.75}, "initial-state_part_in_r²SCAN_eV": 0.78, "final-state_part_in_r²SCAN_eV": 1.19}, {"from": "free Sn(NMe2)4's N bonded to 2 C and Sn", "eV": {"r²SCAN": -1.49, "RPBE": -1.6, "PBEsol": -1.45}, "initial-state_part_in_r²SCAN_eV": 0.38, "final-state_part_in_r²SCAN_eV": -1.87}], "in_r²SCAN": {"bader_charge_without_and_with_the_hole_e": [-1.23, -1.18], "species'_gain_of_bader_electrons_with_the_hole": 0.5, "range_of_the_like_atoms'_initial-state_shifts_from_this_one_eV": [-0.08, 0.08], "correction_for_the_hole's_images_already_included_eV": -0.04}}, {"line": "C 1s", "atom": "C5", "which_is": "C in C2H6N, bonded to 3 H and N", "atoms_like_it_with_itself": 2, "bond_lengths_ang": {"H": [1.09, 1.1, 1.11], "N": [1.44]}, "height_over_the_clean_face's_outermost_heavy_atom_ang": 2.9, "doubt": "With a hole in every cell the work function is under 2 eV, so the species probably draws too many electrons. In one such test, putting the holes twice as far apart cut those by 30%, and the line by 0.11 eV.", "binding_energy_eV": {"r²SCAN": 286.2, "RPBE": 286.1, "PBEsol": 286.02}, "shifts": [{"from": "free Sn(NMe2)4's C bonded to 3 H and N", "eV": {"r²SCAN": -2.06, "RPBE": -2.16, "PBEsol": -2.02}, "initial-state_part_in_r²SCAN_eV": -0.17, "final-state_part_in_r²SCAN_eV": -1.89}], "in_r²SCAN": {"bader_charge_without_and_with_the_hole_e": [0.38, -0.76], "species'_gain_of_bader_electrons_with_the_hole": 0.54, "correction_for_the_hole's_images_already_included_eV": -0.03}}, {"line": "Ti 2p3/2", "atom": "Ti6", "which_is": "surface Ti bonded to 5 N, and to N of the species", "atoms_like_it_with_itself": 4, "bond_lengths_ang": {"N": [2.09, 2.11, 2.13, 2.14, 2.14], "species N": [2.27]}, "height_over_the_clean_face's_outermost_heavy_atom_ang": 0.0, "binding_energy_eV": {"r²SCAN": 455.05, "RPBE": 455.02, "PBEsol": 455.01}, "shifts": [{"from": "the substrate's own line", "eV": {"r²SCAN": 0.32, "RPBE": 0.26, "PBEsol": 0.26}, "initial-state_part_in_r²SCAN_eV": 0.43, "final-state_part_in_r²SCAN_eV": -0.11}], "in_r²SCAN": {"bader_charge_without_and_with_the_hole_e": [1.91, 1.53], "range_of_the_like_atoms'_initial-state_shifts_from_this_one_eV": [-0.09, 0.11], "correction_for_the_hole's_images_already_included_eV": 0.0}}], "agreement_of_the_functionals": {"shifts_whose_sign_they_agree_on": 8, "shifts_whose_sign_they_disagree_on": 0, "their_mean_span": "0.15 eV, or 9% of the shifts' mean size"}, "clean_face's_top_atoms'_binding_energies_in_r²SCAN_eV": ["N bonded to 5 Ti, 0.0 Å deep: 396.83", "Ti bonded to 5 N, 0.2 Å deep: 454.80", "N bonded to 6 Ti, 2.2 Å deep: 397.44", "Ti bonded to 6 N, 2.2 Å deep: 454.55"], "structure": {"about": "In Å, with z along the outward normal. The atoms with lines are numbered, and the rest of the species and the slab's nearest atoms follow.", "cell_ang": [[10.77, 0.0, 0.0], [0.0, 10.77, 0.0], [0.0, 0.0, 21.0]], "atoms": ["Sn1 0.00 0.00 0.00", "N2 2.63 -4.28 -1.17", "C3 2.71 -0.95 -0.60", "N4 -1.10 1.73 -1.02", "C5 3.85 -4.03 -0.44", "Ti6 -0.99 1.76 -3.29", "C 2.62 1.39 -0.61", "N 1.92 0.19 -1.08", "H 3.68 1.33 -0.88", "H 2.57 1.51 0.48", "H 2.19 2.29 -1.06", "H 2.28 -1.90 -0.88", "H 2.85 -0.92 0.50", "H 3.73 -0.88 -1.02", "C 1.93 -5.37 -0.53", "H 0.95 -5.53 -0.98", "H 1.76 -5.19 0.55", "H 2.50 -6.32 -0.60", "H 4.54 -4.91 -0.47", "H 4.39 -3.19 -0.85", "H 3.65 -3.83 0.63", "C -0.18 -3.01 -0.11", "N -0.68 -1.93 -0.97", "C -2.12 -1.84 -0.67", "H -0.71 -3.95 -0.34", "H 0.88 -3.18 -0.28", "H -0.36 -2.81 0.96", "H -2.64 -2.78 -0.91", "H -2.61 -1.03 -1.22", "H -2.30 -1.62 0.40", "C -2.45 1.72 -0.44", "C -0.45 2.91 -0.45", "H -3.05 0.89 -0.81", "H -2.98 2.65 -0.72", "H -2.42 1.68 0.66", "H 0.53 3.06 -0.88", "H -0.33 2.84 0.65", "H -1.05 3.81 -0.65", "Ti 2.37 -4.04 -3.14", "N -0.57 -0.29 -3.33", "N -3.06 1.35 -3.35", "N -1.39 3.85 -3.32", "N -0.96 1.77 -5.43", "N 1.11 2.20 -3.31", "Ti 1.55 0.14 -3.31", "Ti -2.65 -0.72 -3.48", "Ti -0.18 -2.34 -3.26", "N 1.93 -1.96 -3.32", "N -2.23 -2.80 -3.37", "N 4.43 -3.61 -3.35", "Ti 4.01 -1.54 -3.47", "N 3.61 0.53 -3.37", "N 0.27 6.32 -3.28", "Ti 3.19 2.60 -3.47", "Ti 0.69 4.25 -3.46", "N 2.77 4.64 -3.37", "Ti -3.46 3.43 -3.46", "N -4.70 -1.13 -3.30", "Ti -3.01 1.36 -5.47", "Ti -0.53 -0.29 -5.43", "Ti 1.08 2.16 -5.44", "Ti -1.37 3.83 -5.46"]}, "run_times": ["the ground state of a slab in VASP, in PBEsol and then RPBE and then r²SCAN (141 atoms): 4,094 s on 16 vCPUs (AMD EPYC).", "a core hole of a slab in VASP, in PBEsol and then RPBE and then r²SCAN, 6 runs (141 atoms): 3,200 to 5,695 s each on 16 vCPUs (AMD EPYC, Intel Xeon)."]}